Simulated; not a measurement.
{"formula": "Ba2Si5N8", "space_group": "Pmn2_1", "property": "point defect", "of": {"defect": "Si vacancy", "site": ["Si", "2a", 0, 0.6001, 0.4712]}, "method": {"name": "r²SCAN supercell at one k-point, searched from several starting structures in PBEsol, corrected for its size, and set against HSE06's band edges", "program": "VASP 6.6.1, with our DFT code for the band edges and the permittivity, and pydefect 0.10.1 for the correction"}, "notes": ["The remaining notes are on the crystal's structure and ground state.", "The gap in r²SCAN is typically 20 to 30% too narrow, by our tests."], "caution": "Some of these results are doubtful; see the notes after them.", "values": {"host_band_gap_eV": 4.13, "stable_charges": [2, 1, -1, -3, -4], "further_charges_may_be_stable": true, "transition_levels": [{"charges": "+2/+1", "above_valence_band_eV": 0.78, "below_conduction_band_eV": 3.35}, {"charges": "+1/-1", "above_valence_band_eV": 1.14, "below_conduction_band_eV": 2.98}, {"charges": "-1/-3", "above_valence_band_eV": 2.04, "below_conduction_band_eV": 2.09}, {"charges": "-3/-4", "above_valence_band_eV": 2.85, "below_conduction_band_eV": 1.28}], "formation_energy_with_fermi_level_at_valence_band_top_eV": {"+2": 5.71, "+1": 6.49, "0": 7.66, "-1": 8.78, "-2": 10.82, "-3": 12.86, "-4": 15.7}, "formation_energy_with_fermi_level_in_mid_gap_eV": 6.66, "growth_for_these_energies": {"favours_the_defect": "most", "chemical_potentials_from_elements_at_0_K_eV": {"Si": -1.83}, "in_equilibrium_with": ["N₂ gas at 1000 K and 1 bar", "solid BaSiN₂ from the Materials Project"]}, "opposite_growth": {"chemical_potentials_from_elements_at_0_K_eV": {"Si": -0.19}, "in_equilibrium_with": ["solid BaSi₂ from the Materials Project", "solid BaSi₆N₈ from the Materials Project"], "adds_to_formation_energy_eV": 1.65}, "unpaired_electrons": {"+2": 0, "+1": 1, "-1": 1, "-3": 1, "-4": 0}, "capture_of_a_carrier": {"charge_before": -1, "captures": "electron", "zero_phonon_line_eV": 2.08, "relaxation_energy_eV": 1.08, "mean_phonon_energy_meV": 93, "huang_rhys_factor": 11.5, "classical_barrier_to_nonradiative_capture_eV": 0.24, "emission_peak_if_radiative_eV": 1.01, "emission_width_at_300_K_eV": 0.77}}, "structure": {"cell": {"a": 5.784, "b": 6.968, "c": 9.387}, "sites": [["Ba", "2a", 0, 0.1201, 0], ["Ba", "2a", 0, 0.1442, 0.3676], ["Si", "2a", 0, 0.5804, 0.9072], ["Si", "2a", 0, 0.6001, 0.4712], ["Si", "2a", 0, 0.9475, 0.6903], ["Si", "4b", 0.2493, 0.6639, 0.1887], ["N", "2a", 0, 0.4235, 0.6031], ["N", "2a", 0, 0.5818, 0.0973], ["N", "2a", 0, 0.8014, 0.8386], ["N", "2a", 0, 0.8242, 0.5327], ["N", "4b", 0.2383, 0.0947, 0.6982], ["N", "4b", 0.2469, 0.554, 0.3611]], "relaxed_in": "r²SCAN", "starting_structure": "a calculated one from the Materials Project"}, "ground_state": {"method": "r²SCAN", "program": "our DFT code", "energy_above_hull_meV_per_atom": 0, "magnetic_order": "none"}, "notes_on_the_results": {"notes": ["Charges from +2 to −4 were calculated, in a supercell of 120 atoms whose images lie 11.7 Å apart. There, at one mean-value k-point, away from Γ, VASP relaxed 44 defect structures with PBEsol, and then, with r²SCAN, the best at each charge that the defect held. A relaxation stops, often at its first step in the second functional, once it is predicted to gain under 4 meV more in the first or 8 meV in the second, and that gain is counted. One that runs out of steps may have up to 50 meV left. The size correction (after Kumagai and Oba) uses a static permittivity of 10.2 to 12.2 by axis. Of three sites it is on the one that is lowest at a charge of −4, by 0.40 and 2.65 eV in PBEsol. Its other charges were started only there, and on another site its levels may differ. Of the four sites that Si has, only three were calculated.", "Aligned by the mean electrostatic potential, HSE06's valence-band top lies 0.63 eV below r²SCAN's, and its conduction-band bottom 0.23 eV above r²SCAN's, whose gap is 3.27 eV with the supercell's settings. Unless it is said below, a deep level stays put while those edges move, so its depth changes by that edge's shift.", "The level (+1/−1) takes more than one electron at once, but there the charge 0 lies 0.02 eV higher, so near that a negative U isn't shown. The level (−1/−3) takes more than one electron at once, but there the charge −2 lies 0.01 eV higher, so near that a negative U isn't shown.", "At a charge of −4, its 4 nearest N (at first 1.66 to 1.79 Å away) move by 0.1 to 0.5 Å outwards. At a charge of −3, with one unpaired electron and 73% of the atoms' spin on one N, its 4 nearest N (at first 1.66 to 1.79 Å away) move about 0.2 Å outwards. At a charge of −1, with one unpaired electron and 61% of the atoms' spin on one N, one N atom nearby moves 1.2 Å, and then has 1 N at 1.39 Å, while one other N atom moves 0.6 Å. At a charge of +1, with one unpaired electron and 70% of the atoms' spin on one N, one N atom nearby moves 1.7 Å, into the empty site, and then has 2 N at 1.45 to 1.48 Å. At a charge of +2, one N atom nearby moves 1.8 Å, into the empty site, and then has 2 N at 1.40 Å.", "At a charge of −1 the defect can capture an electron from the conduction-band bottom, which frees 2.08 eV. The atoms then move, by 2.9 amu^½ Å in mass-weighted distance, and give 1.08 eV to phonons, so the emission peaks at 1.01 eV. Of that relaxation, 0.22 eV is the correction for the cell's size, mostly for the ions' polarisation beyond it. The motion and its forces are only those within the cell. By the forces that set off that motion, the phonons' mean energy is 93 meV, and so the Huang–Rhys factor is 12. That makes the band 0.75 eV wide at half its height in the cold, and 0.77 eV at 300 K. The two states' parabolas cross 0.24 eV up, which is the classical barrier to capture without light. Any error in HSE06's gap passes into these energies. This capture is at the level (−1/−2), 2.05 eV above the valence-band top and 2.08 eV below the conduction-band bottom. That isn't among the levels above, since the state at a charge of −2 misses being stable by 0.01 eV where it comes nearest. In that state, its 4 nearest N (at first 1.66 to 1.79 Å away) move by up to 0.3 Å outwards and 0.2 Å inwards, and two N have formed a bond of 1.53 Å. Stiff modes rule the phonons' mean energy, so the Huang–Rhys factor is a lower bound. In our tests in GaN, this method's emission peaks were 0.15 to 0.9 eV too low.", "At a charge of −2 at least one starting structure didn't settle, or rearranged the whole cell, and is left out. At a charge of −2 or above, the vacancy's holes can bond the anions around it in many ways. So further starting structures brought those anions together, or moved one towards the empty site. The most promising new structures, if any, were also relaxed in r²SCAN, and count where it finds them clearly lower. A still lower one isn't ruled out.", "N₂ is taken as no richer than at 1000 K and 1 bar, and all else is at 0 K. With the Fermi level less than 0.20 eV below the conduction-band bottom its energy is below zero, so it would form until it had pushed the Fermi level back.", "The size correction reaches 2.9 eV, so the energy at a charge of −3 and −4 is less sure. Only the nearest neighbours are listed, so longer bonds may be left out. HSE06 often makes so wide a gap too narrow, by a few tenths of an eV or, in the widest, by over 2 eV, so levels may lie further from one edge or both than is given, and one just inside the true gap may be missed. The edges' error also passes into the formation energies of charged states, and of those with a shallow or localised carrier."], "on_the_method": {"known_error": "This sort of defect wasn't checked systematically, but donors' levels deeper than 0.1 eV were 0.4 eV from measured ones on average, and anion vacancies' 0.6 eV; formation energies were 0.5 eV off for Schottky and Frenkel pairs, nearly all in halides, and a like calculation of neutral oxygen vacancies was 0.8 eV off."}}, "run_times": {"this_property": ["Our DFT code, r²SCAN single point (30 atoms, 24 k-points): 14 s on 4 vCPUs (AMD EPYC).", "Our DFT code, HSE06 single point with band energies (30 atoms, 18 k-points, bands at 2 k-points): 1.9 min on 16 vCPUs (AMD EPYC).", "Our DFT code, r²SCAN single point with band energies (30 atoms, 75 k-points, bands at 4 k-points): 9 s on 16 vCPUs (AMD EPYC).", "Our DFT code, r²SCAN DFPT Γ-point phonons, permittivity and Born charges with their ground state (30 atoms, 24 k-points, further k-points of its own for the field's response): 82 s on 16 vCPUs (AMD EPYC).", "pydefect, finite-size charge corrections, 39 runs: 2 to 4 s each on 4 vCPUs (AMD EPYC), summing to 1.7 min.", "Its runs, timed or not, include those on the perfect crystal, and any on an element, but not those behind its hull of competing phases."]}}